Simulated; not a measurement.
{"formula": "CsF", "space_group": "Fm-3m", "property": "relaxed structure and ground state", "method": {"name": "SCAN", "program": "VASP 6.6.1", "in_general": "The crystal is relaxed with density functional theory in VASP, a plane-wave PAW code, using SCAN, a meta-GGA functional, with spin. DFT starts from a learned potential's guess (PET-MAD or PET-OMat) where that lies near the starting structure, and from the starting structure too where the guess goes far. A few collinear magnetic orders are tried wherever a moment survives, and the relaxation keeps the starting symmetry unless such an order lowers it. All this is at 0 K, for perfectly ordered crystals, without zero-point energy, spin–orbit coupling, a Hubbard U or long-range dispersion forces. VASP gives the energies, forces and stresses, and our own optimiser moves the atoms and the cell, with the stress corrected for the finite cutoff."}, "values": {"volume_Å3_per_atom": 26.81, "density_g_per_cm3": 4.7, "formation_energy_eV_per_atom": -2.878, "band_gap_eV": 6.1, "least_direct_gap_eV": 6.19, "magnetic_order": "none"}, "structure": {"cell": {"a": 5.986}, "sites": [["Cs", "4a", 0, 0, 0], ["F", "4b", 0.5, 0.5, 0.5]], "relaxed_in": "SCAN", "starting_structure": "a measured one from the Crystallography Open Database", "before_relaxation": {"space_group": "Fm-3m", "cell": {"a": 6.008}, "sites": [["Cs", "4a", 0, 0, 0], ["F", "4b", 0.5, 0.5, 0.5]]}}, "measured": ["Measured at an unlisted temperature: a = 6.008 Å (Wyckoff, Crystal Structures, volume 1, 1963; COD 9008621). The relaxed volume is 1.1% smaller."], "notes_on_the_results": {"notes": ["Relaxed CsF: space group Fm-3m, 2 atoms in the primitive cell, 26.81 Å³ per atom, 4.70 g/cm³", "Neighbours: Cs has 6 F at 2.99 Å [CsF₆ octahedron]. F has 6 Cs at 2.99 Å.", "Formation energy: −2.878 eV per atom, from bcc Cs (space group Im-3m) and F₂ molecules.", "Magnetism: no moments survive from a start with parallel spins.", "Band gap (SCAN): 6.10 eV, indirect, from X to Γ. The least direct gap is 6.19 eV, at X."]}, "run_times": {"this_calculation": ["VASP, SCAN single point, 2 runs (2 atoms): 22 s (7×7×7 k-mesh) and 30 s (5×5×5 k-mesh, spin-polarised, light settings) on 4 vCPUs (AMD EPYC).", "The learned potential PET-OMat, finite-difference Hessian to precondition DFT's relaxation (2 atoms): 9 s on 4 vCPUs (AMD EPYC).", "VASP, SCAN relaxation (2 atoms, 5×5×5 k-mesh, 3 steps): 49 s on 4 vCPUs (AMD EPYC).", "VASP, SCAN single point with band energies (2 atoms, 6×6×6 k-mesh, bands at 52 k-points): 61 s on 4 vCPUs (AMD EPYC).", "Together these used 11 vCPU-minutes."]}}